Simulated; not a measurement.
{"formula": "FeRhF", "space_group": "P2/m", "property": "magnetic ground state among collinear orders", "method": {"name": "r²SCAN", "program": "dft", "known_error": "On oxides and halides that come out as metals without a U in our tests, it told rightly whether a magnet has a net moment or is an antiferromagnet in 25 of 44, and gave moments to 32 of 38 that have no magnetic order. Its competing phases and elements may have used any of our builds. Put on one zero, their energies agreed within 0.13 meV per atom in nine of ten, but about one magnetic run in fifty ended in another state."}, "notes": ["The moments are spins alone, and a site's is that within a sphere whose radius is about 0.4 of its atom's shortest bond. That holds only a third to three quarters of a 4d or 5d ion's spin.", "Plain r²SCAN's moments in the antiferromagnetic metals that we tested were about right where the measured ones are large, but 1 to 2 μB too high where those are about 2 μB or less. Plain r²SCAN also gives moments, small or large, to many metals that have no magnetic order.", "Without a U, r²SCAN can turn an insulating oxide or halide with moments into a metal."], "caution": "Some of these results are doubtful; see the notes after them.", "values": {"magnetic_order": "antiferromagnetic", "kind_of_order_is_decided_in_this_method": true, "net_moment_μB_per_formula_unit": 0.0, "site_moments_μB": {"Fe": [3.33, -3.33], "Rh": [1.21, -1.21]}, "list_of_orders": [{"order": "the ground state's order (spins opposed in none of the Rh–Rh pairs at 2.66 Å, none of the Fe–Fe pairs at 2.85 Å, all at 3.57 Å, all at 4.07 Å and all at 4.57 Å)", "energy_meV_per_magnetic_atom": -10.0}, {"order": "parallel spins", "energy_meV_per_magnetic_atom": 0}, {"order": "spins opposed in all of the Rh–Rh pairs at 2.66 Å, none of the Fe–Fe pairs at 2.85 Å, none at 3.57 Å, all at 4.07 Å and none at 4.57 Å (0.8 μB on Rh)", "energy_meV_per_magnetic_atom": 13.2}]}, "structure": {"cell": {"a": 4.475, "b": 2.858, "c": 5.813, "beta": 96.24}, "sites": [["Fe", "2m", 0.2605, 0, 0.7337], ["Rh", "2n", 0.2316, 0.5, 0.3771], ["F", "1a", 0, 0, 0], ["F", "1e", 0.5, 0.5, 0]], "relaxed_in": "r²SCAN", "starting_structure": "a calculated one from the Open Quantum Materials Database"}, "ground_state": {"method": "r²SCAN", "program": "dft", "energy_above_hull_meV_per_atom": 408}, "notes_on_the_results": {"notes": ["By their coarse meshes of k-points, the list's energies can be several meV off.", "In a separate calculation of its elastic constants at 0 K, a strain lowered the structure's energy, so it came out mechanically unstable. These values are for it undistorted.", "Spins are parallel out to 3.38 Å, and opposed in all of the Fe–Fe pairs at 3.57 Å and in none at 3.64 Å. The pairs that F bridges at over 140° are Fe–F–Fe at 4.07 Å (180°) and 4.57 Å (180°), all opposed.", "This is the lowest state found from 35 collinear starts. The list's distances and energies, per Fe or Rh atom, are from rougher runs with fewer k-points, on the structure relaxed from parallel spins. With the two compared states relaxed and with the full k-points, this state lies 9.7 meV per Fe or Rh atom below parallel spins. The list leaves out further states, from +13.6 up.", "The ground state leaves out spin–orbit coupling, which is strong on Rh, and can change or remove the moments, and with them the order and any gap."]}}